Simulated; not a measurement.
{"fragment": "CH3CHC(O)CHCCC", "formula": "C7H5O", "face": "Ir(211)", "about": "Part of a network of reactions for the thermal atomic layer deposition of Ir on itself. The slab was cut from the crystal at rev-vdW-DF2's lattice (a = 3.859 Å), and is 8.5 Å thick, with its lowest 50% of atoms held. It has (111) terraces three atoms wide, between (100) steps. In rev-vdW-DF2's tests of this slab with Cl, CO and an adatom, a finer k-mesh than the energies' moved an energy of adsorption by up to 0.008 eV (0.4%), a wider cell (where the site was the same) by 0.009 eV (0.5%), and more held layers by 0.02 eV (1.2%), where the percentages are of those energies' mean size.", "method": "Plane-wave PAW DFT. rev-vdW-DF2 made the structures and vibrations, from starts that learned potentials proposed, and r²SCAN+rVV10, optB88-vdW and RPBE are single points on those structures. optB88-vdW is close kin to rev-vdW-DF2, so their agreement shows little, and RPBE has no dispersion, so it binds large fragments too weakly. A star marks what is adsorbed. Each fragment is alone in its cell on a clean face, where a film that grows is crowded and rough. Energies are electronic, with no zero-point energy unless they say so. The slab is Ir72, with its lowest 36 atoms held, in a cell of 1.09 nm² by 25 Å, with a dipole correction. Its k-mesh is 2×2 shifted for structures and 3×3 shifted for energies, which are extrapolated from a Gaussian smearing of 0.2 eV. Each energy had a search for lower electronic states. rev-vdW-DF2's also tested for a magnet, and the other methods have spin only where it found one. Free molecules and solids were relaxed in rev-vdW-DF2 too, in cells and meshes of their own, and each method has one cutoff for them and the slab. Atoms count as bonded within 1.22 times the sum of their covalent radii plus 0.1 Å, and hollows of different stacking aren't told apart. Wavenumbers are with the slab held still, so by the reduced mass the stretch of a bond to one of its atoms is too low, by up to about half where that atom is much the lighter.", "search": "The learned potential PET-MAD relaxed 112 starts, which were made by docking it at random sites. It then tried 96 changes to the lowest. Another learned potential relaxed 144 more starts. DFT relaxed 5 of the proposed structures.", "known_errors": ["Against 9 binding energies of H, O and small molecules on Ru, Rh and Ir, derived from measurements, the mean absolute error was 0.33 eV (29% of the mean size) in rev-vdW-DF2, 0.49 (43%) in r²SCAN+rVV10, 0.33 (29%) in optB88-vdW and 0.29 (25%) in RPBE. In rev-vdW-DF2, all of them were too strong. RPBE's error is mostly that of NH₃ and two alkanes, which it binds too weakly or not at all. In rev-vdW-DF2, 7 differences between them of over 0.2 eV (0.61 on average) were 25% off, and 100% had the right sign. So rev-vdW-DF2 missed our pass mark (0.2 eV and 25%, with differences under 50% off and 85% right in sign). Trends between faces are barely tested. No measured case had a halogen, a precursor or a large ligand, or was on Mo or a compound.", "A random 75 early fragments were searched again, about three times as hard and from another seed. In rev-vdW-DF2 that found a state over 0.1 eV lower (3% of a mean formation energy) in 6 of them, by at most 0.8 eV. The larger ones among them had had about 50 to 65 starts on PET-MAD, where later ones have 112."], "first_starts_that_became_something_else_on_PET-MAD": {"CH3CHC(O)CCCC* + H*": 1, "cyclo[C(O)CH(CH3)CCCCH]*": 1, "cyclo[C(C)CCHC(CHCH3)O]*": 1}, "formation_energy_eV": {"reaction": "7 CH4(g) + H2O(g) → CH3CHC(O)CHCCC* + 12.5 H2(g)", "rev-vdW-DF2": 6.84, "r²SCAN+rVV10": 7.46, "optB88-vdW": 7.0, "RPBE": 9.53, "range": "2.69 eV, 35% of their mean size (0.62 eV without RPBE)", "signs": "agree"}, "in_rev-vdW-DF2": {"bonded": "C to 2 Ir (×3); C to 1 Ir (×3); O to 1 Ir", "bonds_to_the_slab_Å": {"C1–Ir(s)": [1.95, 2.01], "C2–Ir(s)": [2.06, 2.5], "C3–Ir(s)": [2.05, 2.31], "C4–Ir(s)": [2.23], "C6–Ir(s)": [2.3], "O7–Ir(s)": [2.03], "C8–Ir(s)": [2.18]}, "own_bonds_Å": {"C1–C2": 1.4, "C2–C3": 1.42, "C3–C4": 1.42, "C4–C6": 1.5, "C6–O7": 1.35, "C6–C8": 1.43, "C8–C10": 1.51}, "bader_charge_e": -0.96, "bader_charges_e": {"C1": -0.28, "C2": -0.2, "C3": -0.17, "C4": -0.04, "C6": 0.56, "O7": -0.99, "C8": -0.08, "C10": 0.04}, "work_function_eV": {"clean": 5.53, "with_it": 5.02}, "d_band_centre_of_the_bonded_atoms_when_clean_eV": -2.05, "largest_move_of_a_slab_atom_Å": 0.18, "wavenumbers_cm-1": "87 111 175 185 186 224 287 350 363 378 399 420 435 495 505 568 608 652 768 841 879 896 964 1017 1050 1140 1147 1241 1300 1360 1375 1427 1437 1471 2921 2997 3020 3028 3040", "poses_and_their_eV_above_it_on_the_structures_mesh": [["C to 2 Ir (×3); C to 1 Ir (×3); O to 1 Ir", 0.0], ["C to 3 Ir; C to 2 Ir (×2); C to 1 Ir (×3); O to 1 Ir", 0.15], ["C to 2 Ir (×3); C to 1 Ir (×2); O to 1 Ir", 0.15], ["C to 2 Ir; C to 1 Ir (×4); O to 1 Ir", 0.37], ["C to 2 Ir; C to 1 Ir (×4); O to 1 Ir", 0.61]], "structure_Å": "C1 0.00 0.00 0.82; C2 0.27 1.34 0.54; C3 0.76 2.63 0.87; C4 0.27 3.78 1.55; H5 -0.67 3.71 2.10; C6 1.13 4.96 1.87; O7 0.46 6.12 1.99; C8 2.52 4.89 2.24; H9 2.86 3.88 2.51; C10 3.21 6.03 2.93; H11 4.29 5.97 2.78; H12 2.86 7.00 2.55; H13 3.00 6.00 4.01; Ir(s) 0.35 -1.78 0.10; Ir(s) -1.86 -0.16 0.07; Ir(s) -0.35 1.60 -1.40; Ir(s) 2.19 2.48 -0.59; Ir(s) -0.03 4.20 -0.62; Ir(s) 2.54 5.05 0.06; Ir(s) 0.30 6.80 0.09"}, "run_times": ["a search for a fragment's poses with the learned potential PET-MAD (85 atoms): 1,492 s on 16 vCPUs (Intel Xeon).", "relaxations with a learned potential, and not DFT (85 atoms): 23 s on one shared H100.", "rev-vdW-DF2 relaxation of a slab, 6 runs (72 to 85 atoms): 37 to 583 s each on 16 vCPUs (AMD EPYC, Intel Xeon).", "rev-vdW-DF2 single point on a slab, with a search for lower electronic states, 3 runs (72 to 85 atoms): 23 to 422 s each on 16 vCPUs (AMD EPYC).", "r²SCAN+rVV10 single point on a slab, with a search for lower electronic states, 2 runs (72 to 85 atoms): 120 to 313 s each on 16 vCPUs (AMD EPYC, Intel Xeon).", "optB88-vdW single point on a slab, with a search for lower electronic states, 2 runs (72 to 85 atoms): 48 to 147 s each on 16 vCPUs (AMD EPYC, Intel Xeon).", "RPBE single point on a slab, with a search for lower electronic states, 2 runs (72 to 85 atoms): 37 to 46 s each on 16 vCPUs (AMD EPYC).", "rev-vdW-DF2 force constants of an adsorbate by finite differences in the DFT code, 3 runs (85 atoms): 459 to 765 s each on 16 vCPUs (AMD EPYC, Intel Xeon)."]}